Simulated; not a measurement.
{"formula": "ScF3", "space_group": "R-3c", "property": "Seebeck coefficient against doping and temperature", "of": {"carriers": "electrons"}, "method": {"name": "Boltzmann equation at a constant relaxation time, on r²SCAN's bands with spin–orbit coupling", "program": "The DFT code and BoltzTraP2 26.3.1", "known_error": "In our only tests with gaps over 1 eV in r²SCAN, on three oxides and TiCoSb, whose gaps reach 2.2 eV, it fell short of all 14 measured coefficients, typically by a third."}, "notes": ["BoltzTraP2 interpolated the bands from 179 k-points that symmetry leaves distinct, and misses further points near the edges by about 1 meV.", "Each mass is that of one parabolic band with as many electrons and the same conductivity or Seebeck coefficient.", "The values without an axis are for grains of all orientations side by side.", "While one sign of carrier conducts, the coefficient depends on how the relaxation time changes with energy, and not on its length. The second set of values has scattering in proportion to the density of states, which in doped crystals missed measurements by more, nearly always falling short, and sometimes had the wrong sign.", "Doping only moves the Fermi level in the static crystal's bands, which is crude at 10²¹ per cm³. Phonon drag and polarons are left out, and whether the crystal can be so doped or so heated isn't calculated.", "The remaining notes are on the crystal's structure and ground state.", "The gap of a halide in r²SCAN is typically 25 to 35% too narrow, by our tests."], "caution": "Some of these results are doubtful; see the notes after them.", "values": {"net_doping_per_cm3": [1e+18, 1e+19, 1e+20, 1e+21], "seebeck_coefficient_microvolt_per_K": {"300 K": [-759, -561, -363, -170], "600 K": [-824, -625, -427, -230], "900 K": [-856, -657, -459, -260]}, "seebeck_coefficient_with_scattering_by_density_of_states_microvolt_per_K": {"300 K": [-716, -518, -324, -154], "600 K": [-805, -607, -409, -216], "900 K": [-840, -642, -444, -246]}, "seebeck_coefficient_by_axis_microvolt_per_K": {"a": {"300 K": [-759, -561, -363, -170], "600 K": [-824, -625, -427, -230], "900 K": [-855, -657, -459, -260]}, "c": {"300 K": [-759, -561, -363, -170], "600 K": [-824, -626, -427, -230], "900 K": [-856, -657, -459, -260]}}, "conductivity_over_relaxation_time_1e18_per_ohm_m_s": {"300 K": [0.014, 0.14, 1.4, 14], "600 K": [0.014, 0.14, 1.4, 14], "900 K": [0.013, 0.13, 1.3, 13]}, "conductivity_over_relaxation_time_by_axis_1e18_per_ohm_m_s": {"a": {"300 K": [0.014, 0.14, 1.4, 14], "600 K": [0.014, 0.14, 1.4, 13], "900 K": [0.013, 0.13, 1.3, 13]}, "c": {"300 K": [0.015, 0.15, 1.5, 15], "600 K": [0.014, 0.14, 1.4, 14], "900 K": [0.013, 0.13, 1.3, 13]}}, "fermi_level_above_the_conduction_band_bottom_eV": {"300 K": [-0.16, -0.1, -0.04, 0.04], "600 K": [-0.37, -0.25, -0.13, 0.0], "900 K": [-0.6, -0.42, -0.25, -0.06]}, "conductivity_mass_in_electron_masses": {"300 K": [2.0, 2.0, 2.0, 2.0], "600 K": [2.0, 2.0, 2.0, 2.1], "900 K": [2.2, 2.2, 2.2, 2.2]}, "seebeck_mass_in_electron_masses": {"300 K": [7.8, 7.8, 7.8, 7.4], "600 K": [6.5, 6.5, 6.4, 6.2], "900 K": [5.5, 5.5, 5.5, 5.3]}, "highest_power_factor_over_relaxation_time_1e10_W_per_m_K2_s": {"300 K": 41, "600 K": 72, "900 K": 87}, "doping_at_that_power_factor_per_cm3": {"300 K": 1e+21, "600 K": 1e+21, "900 K": 1e+21}, "seebeck_coefficient_at_that_power_factor_microvolt_per_K": {"300 K": -170, "600 K": -230, "900 K": -260}, "gap_of_these_bands_eV": 7.06}, "structure": {"cell": {"a": 5.622, "c": 13.968}, "sites": [["Sc", "6b", 0, 0, 0], ["F", "18e", 0.4516, 0, 0.25]], "relaxed_in": "r²SCAN", "starting_structure": "a calculated one from the Materials Project"}, "ground_state": {"method": "r²SCAN", "program": "dft", "energy_above_hull_meV_per_atom": 0, "magnetic_order": "none"}, "notes_on_the_results": {"notes": ["The bands have a gap of 7.06 eV, against a gap of 7.08 eV without spin–orbit coupling.", "Within 0.3 eV of their bottom, the conduction bands have minima at Γ (one valley, shared by 2 bands) and at Γ (one valley, 0.02 eV higher).", "The highest power factor is sought among the dopings of 10¹⁷ to 10²¹ per cm³ that give the coefficient the carriers' own sign, and leave the Fermi level within 0.5 eV of the gap. At 300, 600 and 900 K it is still rising at one of those limits."]}, "run_times": {"this_property": ["r²SCAN+SOC single point with band energies, 2 runs (8 atoms, 4×4×4 k-mesh): 5 s (bands at 44 k-points) and 9 s (bands at 155 k-points) on 16 vCPUs (AMD EPYC).", "BoltzTraP2, band interpolation and Boltzmann transport (8 atoms, 17 bands, 179 irreducible k-points): 8 s on 4 vCPUs (Intel Xeon).", "BoltzTraP2, band interpolation and search for valleys (8 atoms, 17 bands, 179 irreducible k-points): 3 s on 4 vCPUs (Intel Xeon).", "Together these used 4.5 vCPU-minutes."]}}